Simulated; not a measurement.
{"series": "Pt(CH3)3(Cp)* → Pt(CH3)3* + (Cp)* (Cp is cyclopentadienyl, C5H5) on PtSi(011)", "what_changes": "the layer that covers the face", "about": "These values are gathered from the members' own records, and the series may have further members that aren't given here. A pair of members is compared in the methods that have both. The methods disagree on it if two put it in opposite orders, each by more than any stated margin, and it's otherwise too close to tell if one is within that margin. Signs are counted likewise. A percentage is null where the mean size is within the margin. Agreement between methods doesn't show that they're right.", "quantities": [{"quantity": "the top above the free molecule, in eV", "methods_and_checks": ["Plane-wave PAW DFT. rev-vdW-DF2 made the structures and vibrations, from starts that learned potentials proposed, and r²SCAN+rVV10, optB88-vdW and RPBE are single points on those structures. optB88-vdW is close kin to rev-vdW-DF2, so their agreement shows little. RPBE has no dispersion, so it binds large fragments too weakly, to the slab and to each other. A star marks what is adsorbed. Energies are electronic, with no zero-point energy unless they say so. PET-MAD ran with D3 dispersion. A covered cell keeps its whole layer, and no barrier to getting through that is counted. Against 15 barriers of small molecules on Ru, Rh, Ir and NiAl, derived from measurements (three are those of functionals that match molecular beams, one of them RPBE), the mean absolute error was 0.41 eV (46% of the mean size) in rev-vdW-DF2, 0.50 (55%) in r²SCAN+rVV10, 0.35 (39%) in optB88-vdW and 0.16 (18%) in RPBE. On average rev-vdW-DF2 put the 7 from the gas 0.56 eV (77%) too low, the 5 splittings on the surface 0.29 eV (31%) too low and the 3 recombinations 0.28 eV (22%) too high. In rev-vdW-DF2, 29 differences between them of over 0.2 eV (0.87 on average) were 58% off, and 86% had the right sign. So rev-vdW-DF2 missed our pass mark (0.2 eV and 25%, with differences under 50% off and 85% right in sign). RPBE met it. Trends between faces are barely tested. No measured case had a halogen, a precursor or a large ligand, or was on Mo or a silicide. That check is of clean faces. Among spectators only two values were checked, water's binding among O on Ru and CO's barrier to burning among O on Rh (with 0.44 of a layer, against the measured 0.5), and the mean absolute error was 0.18 eV (20% of the mean size) in rev-vdW-DF2, 0.33 (37%) in r²SCAN+rVV10, 0.18 (21%) in optB88-vdW and 0.27 (30%) in RPBE. These are too few for a pass."], "members": [{"member": "CH3*, 6 in the cell, or 3.8 a nm²", "note": "Its own record lists doubts.", "r²SCAN+rVV10": -0.56, "optB88-vdW": -0.66, "RPBE": 1.64}, {"member": "N(CH3)2*, 6 in the cell, or 3.8 a nm²", "note": "Its own record lists doubts.", "rev-vdW-DF2": 0.71, "r²SCAN+rVV10": 0.39, "optB88-vdW": 0.51, "RPBE": 2.74}, {"member": "Cl*, 9 in the cell, or 5.7 a nm²", "note": "The reactants are still whole on both sides of this saddle, so it only changes how they're bound. Its own record lists doubts. ", "rev-vdW-DF2": 0.66, "r²SCAN+rVV10": 0.63, "optB88-vdW": 0.36, "RPBE": 2.29}, {"member": "I*, 9 in the cell, or 5.7 a nm²", "note": "Its own record lists doubts. ", "rev-vdW-DF2": 0.66, "r²SCAN+rVV10": 0.67, "optB88-vdW": 0.43, "RPBE": 2.5}, {"member": "Si*, 25 in the cell, or 15.8 a nm²", "note": "The reactants are still whole on both sides of this saddle, so it only changes how they're bound. Its own record lists doubts.", "rev-vdW-DF2": -0.23, "r²SCAN+rVV10": -0.17, "optB88-vdW": -0.42, "RPBE": 1.15}, {"member": "Pt*, 28 in the cell, or 17.7 a nm²", "note": "Its own record lists doubts.", "r²SCAN+rVV10": -1.77, "optB88-vdW": -1.59, "RPBE": 0.63}]}]}